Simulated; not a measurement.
{"formula": "Na3MoO4F", "space_group": "Pnma", "property": "band gap under pressure", "method": {"name": "r²SCAN, from cells of slightly less and more volume with the shape and atoms relaxed, at 0 K", "program": "dft", "known_error": "In our tests of r²SCAN on nine mostly stiff crystals without moments, the gap's dE/d ln V was on average 1.0 eV from the measured one and its dE/dP 7 meV per GPa, though a soft crystal's error per GPa can be many times that."}, "notes": ["The remaining notes are on the crystal's structure and ground state.", "In a wide-gap oxide of Ti, V, Nb, Ta, Mo or W, the gap in r²SCAN is typically 0 to 15% below the measured edge of absorption, by our tests."], "caution": "Some of these results are doubtful; see the notes after them.", "structure": {"cell": {"a": 5.544, "b": 7.48, "c": 12.807}, "sites": [["Na", "4c", 0.2259, 0.25, 0.1074], ["Na", "8d", 0.2251, 0.54, 0.8204], ["Mo", "4c", 0.2087, 0.25, 0.5844], ["O", "4c", 0.3228, 0.25, 0.4558], ["O", "4c", 0.3883, 0.25, 0.9201], ["O", "8d", 0.189, 0.5573, 0.1508], ["F", "4c", 0.0044, 0.25, 0.268]], "relaxed_in": "r²SCAN", "starting_structure": "a calculated one from the Materials Project"}, "values": {"gap_slope_with_pressure_meV_per_GPa": null, "gap_slope_with_log_volume_eV": null, "least_direct_gap_slope_with_log_volume_eV": null, "hydrostatic_bulk_modulus_GPa": 36.8}, "ground_state": {"method": "r²SCAN", "program": "dft", "energy_above_hull_meV_per_atom": 15, "band_gap_eV": 4.99, "magnetic_order": "none"}, "notes_on_the_results": {"notes": ["With 2% less and more volume (steps of 0.02 in ln V), and the shape and atoms relaxed, the pressure changes by +0.77 and −0.70 GPa, which is a bulk modulus of 36.8 GPa. Each 1% of volume changes a by 0.58%, b by 0.24% and c by 0.17%.", "The r²SCAN gap changes by −98 meV when squeezed and by +75 meV when stretched. Those make no single slope. The squeezed side alone gives a dE/d ln V of 4.88 eV and the stretched side 3.77, and neither counts as a result.", "The least direct gap changes by −34 meV when squeezed and by +1 meV when stretched. Those make no single slope. The squeezed side alone gives a dE/d ln V of 1.68 eV and the stretched side 0.07, and neither counts as a result."]}, "run_times": {"this_property": ["r²SCAN relaxation in a fixed cell, 8 runs (36 atoms, 105 k-points): from 19 s (1 step) to 39 s (5 steps) on 16 vCPUs, summing to 4.0 min.", "r²SCAN single point with band energies, 3 runs (36 atoms): from 12 s (24 k-points, bands at 26 k-points) to 14 s (16 k-points, bands at 26 k-points) on 16 vCPUs (AMD EPYC), summing to 39 s.", "Together these used 75 vCPU-minutes."]}}